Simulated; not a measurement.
{"formula": "Li6Hf2ZrN6", "space_group": "P-31m", "property": "Bader charges", "method": {"name": "r²SCAN, with Bader's analysis of the density", "program": "our DFT code", "known_error": "In our tests on over 100 crystals, our DFT code's and VASP's mean charges of an element differed by 0.01 e in the median, and by about 0.3 e at most, in perchlorates, where our DFT code's match a calculation with all the electrons."}, "notes": ["A Bader charge is not an oxidation state: in a salt it's usually smaller, and in an alloy it also counts how the atoms share the space.", "Our own script averages the atoms' charges, and gives any maximum of the density on a bond between two like atoms of a non-metal or metalloid to those atoms.", "The values leave out spin–orbit coupling.", "The remaining notes are on the crystal's structure and ground state.", "The gap in r²SCAN is typically 20 to 30% too narrow, by our tests."], "values": {"mean_charges_e": {"Li": 0.85, "Hf": 2.35, "Zr": 2.31, "N": -2.02}, "mean_basin_volumes_Å3": {"Li": 2.9, "Hf": 10.6, "Zr": 10.7, "N": 16.7}}, "structure": {"cell": {"a": 5.639, "c": 5.424}, "sites": [["Li", "6k", 0.3335, 0, 0.3838], ["Hf", "2c", "1/3", "2/3", 0], ["Zr", "1a", 0, 0, 0], ["N", "6k", 0.3354, 0, 0.7779]], "relaxed_in": "r²SCAN", "starting_structure": "a calculated one, made by putting other elements into a structure from the Materials Project or the Crystallography Open Database and relaxing it with the learned potential PET-OMat"}, "ground_state": {"method": "r²SCAN", "program": "our DFT code", "energy_above_hull_meV_per_atom": 1, "magnetic_order": "none"}, "run_times": {"this_property": ["Our DFT code, r²SCAN single point with Bader charges (15 atoms, 7×7×7 k-mesh): 16 s on 4 vCPUs (Intel Xeon)."]}}